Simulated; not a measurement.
{"formula": "InGa3Se4", "space_group": "P6_3mc", "property": "large polarons", "method": {"name": "r²SCAN+rVV10, by Fröhlich's model and Feynman's solution of it, from the band masses, the Born charges and the vibrations at Γ, with the response to a field in r²SCAN", "program": "dft", "known_error": "In our tests on six simple semiconductors and halides, the electrons' coupling lay within 20% of the value that follows from measurements in five (listed by Devreese, arXiv:cond-mat/0004497) and was half of it in CuCl (whose measured phonon we took from memory), and holes, edges of d or f bands and compounds of Pb, Bi or Po weren't tested."}, "notes": ["Spin–orbit coupling is left out. Where an edge is made of the levels of In or Se, other than s levels, it can change that carrier's mass severalfold, and the other values change with the mass.", "Masses are in electron masses, at the polar phonons' energy from each band edge, and α is the Fröhlich coupling. The model leaves out short-range forces, which can trap a carrier whatever its α.", "The remaining notes are on the crystal's structure and ground state.", "The gap in r²SCAN+rVV10 is typically 20 to 30% too narrow, by our tests."], "caution": "Some of these results are doubtful; see the notes after them.", "values": {"electron_frohlich_coupling": 0.263, "electron_polaron_binding_meV": 7.6, "electron_polaron_mass_m_e": 0.14, "hole_frohlich_coupling": 0.58, "hole_polaron_binding_meV": 17, "hole_polaron_mass_m_e": 0.39, "mean_longitudinal_polar_phonon_meV": 29}, "structure": {"cell": {"a": 3.814, "c": 32.636}, "sites": [["In", "2a", 0, 0, 0], ["Ga", "2a", 0, 0, 0.08], ["Ga", "2b", "1/3", "2/3", 0.249], ["Ga", "2b", "1/3", "2/3", 0.3236], ["Se", "2a", 0, 0, 0.2143], ["Se", "2a", 0, 0, 0.3581], ["Se", "2b", "1/3", "2/3", 0.4577], ["Se", "2b", "1/3", "2/3", 0.6148]], "relaxed_in": "r²SCAN+rVV10", "starting_structure": "a calculated one, made by putting other elements into a structure from the Materials Project or the Crystallography Open Database and relaxing it with the learned potential PET-OMat"}, "ground_state": {"method": "r²SCAN+rVV10", "program": "dft", "energy_above_hull_meV_per_atom": 19, "magnetic_order": "none"}, "notes_on_the_results": {"notes": ["ε∞ is 6.97 and ε₀ is 9.19, and 1/ε∞ − 1/ε₀, as a mean over directions, is 0.0330. The longitudinal polar modes that screen most lie at about 29 meV.", "Electrons, at Γ: the conductivity mass is 0.13, and α uses ⟨√m⟩² = 0.13. Summed over the polar modes, α is 0.26, and with a mean phonon of 29 meV the length √(ħ/2mω) is 31.3 Å. The polaron is bound by 7.6 meV, and its mass is 0.14.", "Holes, at Γ: the conductivity mass is 0.33, and α uses ⟨√m⟩² = 0.56. Summed over the polar modes, α is 0.58, and with a mean phonon of 29 meV the length √(ħ/2mω) is 15.3 Å. The polaron is bound by 17.0 meV, and its mass is 0.39. With the band's anisotropy, the coupling is taken to add to the polaron's mass as α = 0.94 would in a round band. By direction and band, the masses run from about 0.11 to 1.9 or more, so one mass stands for them only roughly.", "The lowest vibration at Γ, at 12 cm⁻¹, is too near zero to tell whether the crystal would distort.", "With so narrow a calculated gap, ε∞ and a light band's mass can be far off, and the polarons' values with them."]}, "run_times": {"this_property": ["r²SCAN+rVV10 finite-difference Γ-point phonons with their ground state (16 atoms, 64 k-points): 5.6 min on 4 vCPUs (Intel Xeon 6975P-C).", "r²SCAN DFPT permittivity and Born charges with their ground state (16 atoms, 64 k-points, 128-point k-mesh for the density and further k-points of its own for the field's response): 9.0 min on 4 vCPUs (Intel Xeon Platinum 8175M).", "r²SCAN+rVV10 single point with band energies (16 atoms, 36 k-points, bands at 42 k-points): 10 s on 16 vCPUs (AMD EPYC).", "Together these used 61 vCPU-minutes."]}}